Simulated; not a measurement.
{"material": "amorphous La₀.₈Zr₀.₂O₁.₁₆N₀.₂₉ on 4H-SiC", "family": "amorphous insulators on GaN and silicon carbide", "design": {"channel": "4H-SiC", "host": "La", "guest": "Zr", "share": 0.2, "nitrogen": 0.2}, "what": "one cell of amorphous La₀.₈Zr₀.₂O₁.₁₆N₀.₂₉", "formula": "La32Zr8N12O46", "method": "Quenched from the melt with the learned potential PET-MAD, which also gave the vibrations, and relaxed with its cell in r²SCAN (our DFT code). The gap with vibrations is from one snapshot, so its difference from the gap at rest is noisy. A gap is at Γ. It passes over one filled level for every 20 anions, and up to as many empty ones that are spread over fewer than ten atoms. The optical permittivity is from r²SCAN in VASP.", "check_against_measurements": {"summary": "Barriers for holes were compared with 18 photoemission values from three groups, mostly of simple oxides on GaN. A change of insulator within one group's values was 0.63 eV off, against 1.03 eV for predicting no change, but among the metal oxides alone it was hardly better than predicting no change. Barriers for electrons failed the same check (1.6 eV off, no better than no change), and oxynitrides, the interface's own dipole and the other properties are unchecked.", "properties": {"barrier for holes": {"bar": "missed, with an error in a change of 0.63 eV, where 0.5 was allowed and predicting no change gives 1.03", "least_change_taken_as_resolved": "0.65 eV"}}, "failed": {"barrier for electrons": "an error in a change of 1.63 eV, against a bar of 0.50 and 1.60 for predicting no change"}}, "known_limit": "Against 12 measured cases on GaN and SiC, ten of this method's conduction edges were within about 0.8 eV, as often high as low. MgO's was about 3 eV too low, and that of an oxide of Al and Ti 1.5 eV too high. So a change in the barrier for electrons between insulators was no better than predicting none.", "caveats": ["By our own rule, a cell is partly crystallised if its cations' strongest Bragg peak is over half a perfect crystal's. Glassy ones have 0.15 to 0.4 of it, and some lie between.", "The hybrid's gaps of these glasses can miss those of real films by about 2 eV either way. Silica's is 9.9 eV against a measured 8.9 (Afanas'ev and Stesmans, 2000), and MgO's barriers on GaN are 2.3 eV for holes and 0.1 for electrons, against a measured 1.2 and 2.8 (Supardan and colleagues, 2019)."], "quench_ps": 13.8, "partly_crystallised": false, "density_g_cm3": 5.678, "optical_permittivity_zz": 4.709, "gap_ev": {"r2scan": 2.301, "hse06": 3.066, "dielectric_dependent_pbe0": 3.529, "dielectric_dependent_pbe0_with_vibrations": 3.189}, "cations": {"La": {"anions_around": 5.875, "median_bond_angstrom": 2.447}, "Zr": {"anions_around": 5.125, "median_bond_angstrom": 2.102}}, "largest_force_left_ev_angstrom": 0.051, "structure_from_learned_potential": {"lattice_angstrom": [[12.083, 0.0, 0.0], [0.0, 12.083, 0.0], [0.0, 0.0, 12.083]], "sites_fractional": [["O", 0.6912, 0.0862, 0.3415], ["O", 0.6691, 0.2722, 0.5122], ["O", 0.3513, 0.2535, 0.5145], ["N", 0.1285, 0.1216, 0.9758], ["La", 0.2676, 0.3639, 0.3576], ["Zr", 0.4842, 0.2358, 0.9086], ["O", 0.786, 0.0797, 0.6633], ["La", 0.4416, 0.6308, 0.352], ["La", 0.4076, 0.8823, 0.506], ["O", 0.0479, 0.4863, 0.4607], ["O", 0.7912, 0.9209, 0.4672], ["La", 0.9776, 0.3913, 0.274], ["O", 0.6836, 0.4989, 0.5558], ["O", 0.8458, 0.2718, 0.8343], ["O", 0.466, 0.5613, 0.7391], ["La", 0.4704, 0.9145, 0.0764], ["Zr", 0.1196, 0.1038, 0.4219], ["O", 0.4556, 0.0508, 0.5887], ["La", 0.2817, 0.1687, 0.1318], ["Zr", 0.3077, 0.6528, 0.1108], ["N", 0.3656, 0.3059, 0.0026], ["O", 0.9953, 0.9403, 0.7411], ["La", 0.1751, 0.2406, 0.8265], ["N", 0.8197, 0.4796, 0.3578], ["La", 0.5109, 0.1641, 0.4074], ["La", 0.8144, 0.1348, 0.4879], ["La", 0.7987, 0.8948, 0.0285], ["O", 0.7648, 0.7013, 0.6724], ["La", 0.884, 0.0871, 0.8282], ["O", 0.5475, 0.345, 0.7832], ["O", 0.5036, 0.0751, 0.9542], ["Zr", 0.9361, 0.848, 0.3909], ["Zr", 0.0605, 0.3403, 0.5671], ["La", 0.586, 0.6648, 0.621], ["La", 0.8234, 0.8825, 0.6541], ["La", 0.2055, 0.4294, 0.0398], ["Zr", 0.3059, 0.1266, 0.6237], ["N", 0.9835, 0.7616, 0.5208], ["La", 0.5401, 0.4932, 0.9038], ["N", 0.184, 0.4356, 0.6604], ["O", 0.8304, 0.0936, 0.0195], ["La", 0.6532, 0.8961, 0.334], ["La", 0.387, 0.3947, 0.6507], ["La", 0.021, 0.7052, 0.0932], ["La", 0.2297, 0.8766, 0.2634], ["O", 0.4104, 0.7595, 0.196], ["O", 0.8182, 0.705, 0.0379], ["O", 0.4723, 0.9767, 0.3477], ["O", 0.6267, 0.2971, 0.2857], ["O", 0.5561, 0.756, 0.4491], ["O", 0.901, 0.4998, 0.1259], ["N", 0.9381, 0.5186, 0.7083], ["N", 0.0927, 0.2675, 0.4152], ["O", 0.0298, 0.645, 0.9017], ["O", 0.1545, 0.3177, 0.1853], ["La", 0.4969, 0.3825, 0.1687], ["La", 0.1222, 0.8839, 0.6287], ["O", 0.8162, 0.7685, 0.2927], ["O", 0.2824, 0.7504, 0.4184], ["La", 0.8429, 0.6474, 0.8456], ["O", 0.0531, 0.8188, 0.274], ["N", 0.3933, 0.2521, 0.2706], ["O", 0.7753, 0.907, 0.845], ["O", 0.1749, 0.6872, 0.6981], ["Zr", 0.6779, 0.4134, 0.404], ["Zr", 0.0856, 0.5344, 0.7757], ["O", 0.2363, 0.0069, 0.4957], ["O", 0.9991, 0.9146, 0.0407], ["O", 0.3796, 0.8638, 0.9131], ["O", 0.6516, 0.955, 0.1426], ["O", 0.301, 0.9809, 0.1085], ["O", 0.3531, 0.5172, 0.2192], ["O", 0.3538, 0.5102, 0.4805], ["N", 0.6173, 0.3144, 0.019], ["O", 0.264, 0.9806, 0.7322], ["O", 0.0964, 0.4058, 0.8882], ["La", 0.7455, 0.3531, 0.6923], ["La", 0.3439, 0.7044, 0.8041], ["O", 0.7305, 0.4974, 0.8737], ["N", 0.4659, 0.806, 0.6842], ["O", 0.9006, 0.299, 0.5812], ["N", 0.36, 0.2069, 0.7628], ["La", 0.8175, 0.3622, 0.9952], ["O", 0.1535, 0.5788, 0.1434], ["La", 0.6965, 0.1594, 0.1573], ["La", 0.0015, 0.1029, 0.119], ["La", 0.1804, 0.9341, 0.9465], ["La", 0.4672, 0.9749, 0.7778], ["N", 0.3629, 0.5857, 0.9718], ["O", 0.1362, 0.1861, 0.6313], ["O", 0.5963, 0.5241, 0.2951], ["O", 0.2017, 0.7838, 0.0797], ["La", 0.1819, 0.6092, 0.5191], ["O", 0.9909, 0.0089, 0.4575], ["O", 0.1443, 0.0634, 0.2644], ["La", 0.8784, 0.582, 0.5326], ["La", 0.7645, 0.6032, 0.2098], ["O", 0.8767, 0.2534, 0.1747]]}, "structure_after_r2scan": {"lattice_angstrom": [[12.108, 0.18, -0.18], [0.18, 12.198, 0.156], [-0.18, 0.156, 12.045]], "sites_fractional": [["O", 0.6746, 0.0775, 0.359], ["O", 0.6621, 0.2713, 0.5106], ["O", 0.3482, 0.2476, 0.5448], ["N", 0.1131, 0.123, 0.9861], ["La", 0.2597, 0.3556, 0.3816], ["Zr", 0.4676, 0.2329, 0.928], ["O", 0.7975, 0.0954, 0.6576], ["La", 0.4361, 0.6342, 0.3408], ["La", 0.4035, 0.8844, 0.519], ["O", 0.0561, 0.474, 0.4528], ["O", 0.7987, 0.9098, 0.4658], ["La", 0.9655, 0.3524, 0.2927], ["O", 0.6914, 0.4954, 0.5501], ["O", 0.8695, 0.2672, 0.8251], ["O", 0.4666, 0.572, 0.7233], ["La", 0.4817, 0.9306, 0.0921], ["Zr", 0.1168, 0.0915, 0.4226], ["O", 0.4525, 0.0507, 0.6062], ["La", 0.265, 0.1779, 0.1513], ["Zr", 0.3133, 0.6775, 0.0837], ["N", 0.3434, 0.3052, 0.0146], ["O", 0.9694, 0.925, 0.7345], ["La", 0.1737, 0.2589, 0.8543], ["N", 0.8198, 0.4716, 0.3534], ["La", 0.5068, 0.1613, 0.4282], ["La", 0.822, 0.1323, 0.4707], ["La", 0.7625, 0.8877, 0.0062], ["O", 0.7827, 0.6998, 0.6676], ["La", 0.8979, 0.0832, 0.8352], ["O", 0.5015, 0.3381, 0.7941], ["O", 0.5342, 0.0852, 0.988], ["Zr", 0.9353, 0.8397, 0.378], ["Zr", 0.0611, 0.3443, 0.5803], ["La", 0.5987, 0.6602, 0.6184], ["La", 0.7973, 0.8938, 0.6589], ["La", 0.197, 0.4519, 0.0693], ["Zr", 0.2988, 0.1183, 0.6501], ["N", 0.0111, 0.7418, 0.4897], ["La", 0.5352, 0.4909, 0.8956], ["N", 0.193, 0.4364, 0.6578], ["O", 0.8223, 0.1299, 0.0262], ["La", 0.649, 0.886, 0.3488], ["La", 0.385, 0.409, 0.6457], ["La", 0.0241, 0.7444, 0.0456], ["La", 0.2267, 0.8756, 0.248], ["O", 0.4079, 0.7696, 0.1883], ["O", 0.8195, 0.7032, 0.0192], ["O", 0.4695, 0.9733, 0.3665], ["O", 0.6308, 0.2962, 0.2844], ["O", 0.5456, 0.7492, 0.45], ["O", 0.8779, 0.4466, 0.121], ["N", 0.9627, 0.5087, 0.6904], ["N", 0.098, 0.2525, 0.4391], ["O", 0.0296, 0.6575, 0.8757], ["O", 0.1455, 0.3386, 0.2105], ["La", 0.4879, 0.3816, 0.1746], ["La", 0.1051, 0.8732, 0.6265], ["O", 0.818, 0.7399, 0.3101], ["O", 0.2824, 0.7587, 0.4065], ["La", 0.8509, 0.6123, 0.8298], ["O", 0.0297, 0.8638, 0.2362], ["N", 0.3864, 0.2539, 0.2879], ["O", 0.7223, 0.9474, 0.8312], ["O", 0.1899, 0.6871, 0.6828], ["Zr", 0.6774, 0.413, 0.4001], ["Zr", 0.1075, 0.5449, 0.7643], ["O", 0.2313, 0.0112, 0.5166], ["O", 0.9418, 0.9238, 0.9998], ["O", 0.4239, 0.882, 0.9176], ["O", 0.6703, 0.946, 0.1626], ["O", 0.3139, 0.998, 0.1172], ["O", 0.3534, 0.5353, 0.1903], ["O", 0.3541, 0.5102, 0.4667], ["N", 0.5979, 0.3264, 0.0194], ["O", 0.2598, 0.9356, 0.7295], ["O", 0.1213, 0.4367, 0.896], ["La", 0.7569, 0.3351, 0.6758], ["La", 0.3627, 0.7357, 0.7905], ["O", 0.7246, 0.4729, 0.8472], ["N", 0.5079, 0.8189, 0.6887], ["O", 0.8975, 0.3084, 0.5558], ["N", 0.3459, 0.1465, 0.8113], ["La", 0.7975, 0.335, 0.9847], ["O", 0.156, 0.6254, 0.1266], ["La", 0.6948, 0.1494, 0.1761], ["La", 0.9885, 0.0619, 0.1259], ["La", 0.2338, 0.9758, 0.922], ["La", 0.523, 0.9851, 0.7853], ["N", 0.376, 0.6136, 0.9508], ["O", 0.1371, 0.1964, 0.673], ["O", 0.5961, 0.5249, 0.2884], ["O", 0.2079, 0.8168, 0.0399], ["La", 0.1783, 0.6148, 0.5021], ["O", 0.9951, 0.9929, 0.4604], ["O", 0.15, 0.0608, 0.2665], ["La", 0.883, 0.5789, 0.5148], ["La", 0.7735, 0.5863, 0.1989], ["O", 0.8829, 0.1773, 0.2634]]}, "run_times": ["r²SCAN and HSE06 on the channel's crystal in our DFT code (8 atoms): 8 s on 16 vCPUs (Intel Xeon).", "melt, quench and vibrations of the glass with PET-MAD, 6 runs (98 atoms): 1,315 to 2,232 s each on 4 vCPUs (AMD EPYC).", "r²SCAN relaxation of the glass in our DFT code, 6 runs (98 atoms): 118 to 573 s each on 16 vCPUs (AMD EPYC, Intel Xeon).", "levels of the glass in our DFT code, once with HSE06 and twice with dielectric-dependent PBE0, 6 runs (98 atoms): 279 to 689 s each on 16 vCPUs (AMD EPYC).", "melt and quench of the insulator on the channel with PET-MAD, 10 runs (265 atoms): 795 to 1,283 s each on 16 vCPUs (AMD EPYC, Intel Xeon).", "r²SCAN relaxation of the stack in our DFT code, 10 runs (361 atoms): 235 to 1,020 s each on 16 vCPUs (AMD EPYC, Intel Xeon)."]}